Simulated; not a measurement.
{"film": "amorphous Y₂O₃", "guest": "Cu", "method": "Plane-wave PAW DFT in our DFT code, at Γ, in fixed periodic cells with one added atom of the guest. Many starts were proposed by a learned potential, and r²SCAN found every structure here, with a cutoff of 330 eV, coarse grids and a held total spin. Energies are single points at those structures, with a free spin and the program's search for lower electronic states, in r²SCAN, r²SCAN+rVV10 and PBEsol at 570 eV, and in HSE06 and DD-PBE0 at 510 eV. (The cutoffs are smooth, and the program's warnings quote their upper ends, 10% higher.) Another method may prefer another site, spin or path than r²SCAN's. DD-PBE0 is PBE0 with 1/ε∞ of exact exchange, here 0.26. A full shell with a wide gap was tested for a magnetic state only in r²SCAN. There is no spin–orbit coupling, and no thermal or zero-point term. A cell's highest filled and lowest empty Kohn–Sham levels are given where they lie at the guest, shifted for its images, which can put them outside the gap.", "cells": "The film is modelled by 6 periodic cells, with no surface, which were chosen from 12 for a low energy and a wide gap. First the learned potential PET-MAD-S 1.6 quenched them from the melt at a median rate of about 600 K/ps, with springs to keep hot anions from pairing. r²SCAN, in an earlier build of our DFT code, then aged each by keeping whichever of over 100 local disturbances lowered it, and r²SCAN+rVV10 relaxed it to zero stress. This record uses 1 of them. Cell 1 is left out, as its film partly crystallised during the searches.", "check_against_measurements": "We found no measured energy of solution or charge level to check these against. Ten ions' bonds in silica, two silicate glasses and As₂Se₃ were a mean of 3.7% from those in X-ray absorption, and mostly too long, which missed our mark of 3%. The measured ions have compensating charges nearby, which these lack, and six are in a glass of another composition.", "known_errors": "Cells scatter by a median 0.14 eV, and in 10 trials another seed's first search moved the stablest energy by a mean of 0.15 eV (each about 6% of a typical one), and at worst by 0.65 eV. In cells four times as large, 9 energies at charge +1 moved by a mean of 0.02 eV (about 1%), 16 at +2 by 0.10 eV (2%), and 10 at higher charges by 0.25 eV (5%), and at worst by 0.53 eV. About a tenth of charged sites have a potential that is centred away from the guest, and can be further off. VASP's r²SCAN, at the same structures, differed from 21 energies of solution by a mean of 0.04 eV (1.5%). A search twice as hard found a site over 0.1 eV lower for 16 of 81 charges, and ended that much higher for 3. Real films have rarer and deeper sites, and other defects, than a few small cells do, and their density may differ.", "film_alone": {"atoms_in_a_cell": {"O": 63, "Y": 42}, "density_g_per_cm3": 5.19, "r²SCAN_permittivity_at_Γ_as_a_median_of_three_cells": {"static": 17.87, "optical": 3.85}, "gap_at_Γ_eV": {"r²SCAN": 4.22, "r²SCAN+rVV10": 4.15, "PBEsol": 3.64, "HSE06": 5.21, "DD-PBE0": 6.03}}, "definitions": "An energy of solution is that of moving one atom from its own crystal (fcc Cu, relaxed in each semilocal method on a dense mesh), or from the vacuum, to the lowest site found in a cell. Any electrons go to or from the middle of that method's gap. A real contact sets another Fermi level, and each eV higher adds the charge × 1 eV, so a negative energy needn't mean that the metal dissolves. A charge is the whole cell's, and needn't be the guest's oxidation state. Its images are corrected by Kumagai and Oba's scheme. Charges from −1 to +2 were tried. A learned potential relaxed over 100 starts in a cell, in its voids and its bonds, and at each charge r²SCAN relaxed the lowest few and some others. In cell 1 r²SCAN also started from low sites found there for Zn, Co and Ru. In cell 2 r²SCAN also started from low sites found there for Ni, Rh and Ru. The guest replaces no atom, so a slow reaction with the film could end lower. A charge has values only if r²SCAN leaves no loose electron, hole or spin in the film in at least half of the cells, though the film's own bonds may take up or give a pair of electrons. A level under 0 or over the gap lies in a band. Two of the film's atoms count as bonded up to 0.33 Å over their covalent radii's sum, unless both are Si, Ge, B or P and they share two or more N, O or C neighbours. A bond is listed as broken or made only if their distance also changes by over 0.5 Å, and a metal's contacts with metals, Si or Ge aren't listed.", "stablest_charge_at_mid-gap": {"r²SCAN": "+1", "r²SCAN+rVV10": "+1", "PBEsol": "+1", "HSE06": "+1", "DD-PBE0": "+1"}, "its_mean_energy_of_solution_eV": {"from_its_crystal": {"r²SCAN": 0.65, "r²SCAN+rVV10": 0.52, "PBEsol": 0.59}, "from_the_free_atom": {"r²SCAN": -3.25, "r²SCAN+rVV10": -3.61, "PBEsol": -3.48, "HSE06": -2.71, "DD-PBE0": -2.77}}, "references'_moments_μB": {"the_free_atom": 1.0}, "mean_charge_levels_over_the_valence_edge_eV": {"r²SCAN": {"+2/+1": 1.3, "+1/−1": 3.0}, "r²SCAN+rVV10": {"+2/+1": 1.29, "+1/−1": 2.99}, "PBEsol": {"+2/+1": 0.77, "+1/−1": 2.66}, "HSE06": {"+2/+1": 2.04, "+1/−1": 3.77}, "DD-PBE0": {"+2/+1": 2.49, "+1/−1": 4.22}}, "methods_agree_on": {"the_stablest_charge": true, "the_sign_from_its_crystal": true, "the_sign_from_the_free_atom": true}, "by_charge": {"−1": {"mean_from_its_crystal_eV": {"r²SCAN": 2.43, "r²SCAN+rVV10": 2.34, "PBEsol": 2.27}, "mean_from_the_free_atom_eV": {"r²SCAN": -1.46, "r²SCAN+rVV10": -1.79, "PBEsol": -1.81, "HSE06": -0.38, "DD-PBE0": -0.36}, "r²SCAN_lowest_sites": {"cell 2": {"from_its_crystal_eV": 2.43, "charge_correction_in_that_eV": 0.06, "film's_bonds_changed": {"broken": {"Y–O": 3}, "made": {"Y–O": 5}}, "neighbours_Å": "O 1.94, Y 2.84, Y 2.96, Y 3.01, Y 3.26", "guest's_Bader_charge_e": -0.46, "cell's_moment_μB": 0, "highest_filled_level": {"over_the_film's_valence_edge_eV": 1.91, "share_on_the_guest": 0.4}, "atoms_within_3.6_Å_of_the_guest_xyz": "O -1.03 0.92 1.36; O -1.83 -1.37 -1.44; Y 0.23 -2.19 -1.80; O 2.43 0.37 1.63; Y -1.76 0.74 -2.26; Y 2.61 -1.47 0.37; Y 0.78 1.86 2.26; O -0.27 2.30 -1.98; Y 1.53 0.88 -2.74; Y -2.14 -2.41 0.60; O 3.11 -0.07 -1.34; O -3.08 1.46 -0.64; O 1.42 -3.20 -0.26; O 1.80 2.98 0.70"}}}, "0": {"mean_from_its_crystal_eV": {"r²SCAN": 2.12, "r²SCAN+rVV10": 2.02, "PBEsol": 1.92}, "mean_from_the_free_atom_eV": {"r²SCAN": -1.78, "r²SCAN+rVV10": -2.11, "PBEsol": -2.15, "HSE06": -1.11, "DD-PBE0": -1.12}, "r²SCAN_lowest_sites": {"cell 2": {"from_its_crystal_eV": 2.12, "film's_bonds_changed": {"broken": {"Y–O": 3}, "made": {"Y–O": 4}}, "neighbours_Å": "O 1.95, O 2.02, Y 3.02, Y 3.49, Y 3.59", "guest's_Bader_charge_e": -0.0, "cell's_moment_μB": 1.0, "guest's_Hirshfeld_moment_μB": 0.32, "highest_filled_level": {"over_the_film's_valence_edge_eV": 2.12, "share_on_the_guest": 0.44}, "lowest_empty_level": {"over_the_film's_valence_edge_eV": 3.41, "share_on_the_guest": 0.39}, "atoms_within_3.6_Å_of_the_guest_xyz": "O -0.48 -0.83 -1.70; O -0.44 -1.52 1.25; Y 0.69 -0.17 2.79; Y -1.73 -2.28 -0.60; Y 1.89 2.35 -0.14; Y -1.68 0.83 -2.48; Y 1.60 -1.12 -2.46; O -3.06 -0.64 0.42; O 2.82 0.64 -1.32; O -1.02 1.57 2.64; O 2.41 -2.09 -0.67; O 2.47 1.33 1.73; O -2.36 2.21 -0.71; Y 3.39 -0.56 0.62; O 2.30 -1.66 2.09; Y -2.95 1.51 1.40"}}}, "+1": {"mean_from_its_crystal_eV": {"r²SCAN": 0.65, "r²SCAN+rVV10": 0.52, "PBEsol": 0.59}, "mean_from_the_free_atom_eV": {"r²SCAN": -3.25, "r²SCAN+rVV10": -3.61, "PBEsol": -3.48, "HSE06": -2.71, "DD-PBE0": -2.77}, "r²SCAN_lowest_sites": {"cell 2": {"from_its_crystal_eV": 0.65, "charge_correction_in_that_eV": 0.07, "film's_bonds_changed": {"broken": {"Y–O": 9}, "made": {"Y–O": 8}}, "neighbours_Å": "O 1.80, O 1.80, O 2.51, Y 3.10", "guest's_Bader_charge_e": 0.51, "cell's_moment_μB": 0, "highest_filled_level": {"over_the_film's_valence_edge_eV": 0.33, "share_on_the_guest": 0.58}, "atoms_within_3.6_Å_of_the_guest_xyz": "O -1.24 -1.03 0.80; O 1.01 1.29 -0.74; O 1.86 -0.92 1.41; Y -2.47 0.98 1.02; Y 2.96 0.31 -0.29; Y 0.63 -2.04 -2.25; Y 0.08 -1.63 2.65; O -1.80 2.55 -0.42; Y 0.65 3.14 0.45; O 2.56 -1.74 -1.09; O -0.04 -0.27 -3.28; O 1.77 1.94 2.05; Y -2.65 -2.02 -0.72; Y 1.16 1.63 -2.94"}}}, "+2": {"mean_from_its_crystal_eV": {"r²SCAN": 1.46, "r²SCAN+rVV10": 1.31, "PBEsol": 1.65}, "mean_from_the_free_atom_eV": {"r²SCAN": -2.44, "r²SCAN+rVV10": -2.83, "PBEsol": -2.43, "HSE06": -2.15, "DD-PBE0": -2.24}, "r²SCAN_lowest_sites": {"cell 2": {"from_its_crystal_eV": 1.46, "charge_correction_in_that_eV": 0.28, "film's_bonds_changed": {"broken": {"Y–O": 6}, "made": {"Y–O": 5}}, "neighbours_Å": "O 1.88, O 1.94, O 2.02, O 2.04", "guest's_Bader_charge_e": 1.05, "cell's_moment_μB": 1.0, "guest's_Hirshfeld_moment_μB": 0.6, "highest_filled_level": {"over_the_film's_valence_edge_eV": 0.17, "share_on_the_guest": 0.35}, "lowest_empty_level": {"over_the_film's_valence_edge_eV": 1.94, "share_on_the_guest": 0.58}, "atoms_within_3.6_Å_of_the_guest_xyz": "O -1.34 0.23 1.29; O 1.38 -0.23 -1.34; O 1.55 0.40 1.23; O -1.41 -0.70 -1.29; Y 0.06 2.02 2.07; Y 0.22 -2.04 -2.12; Y 2.76 -1.31 0.16; Y -2.44 -1.82 0.46; O 1.27 -3.01 -0.51; O 1.15 3.11 0.50; O -1.00 -2.81 1.66; O -1.30 2.82 -1.47; Y -2.18 1.10 -2.51; Y 1.14 0.97 -3.20; Y 2.94 2.04 -0.30"}}}}, "doubts": ["Some of these results are doubtful; see the notes after them."], "notes_on_the_results": {"doubts": ["At charge 0 in cell 2, the film ends 0.11 eV lower in r²SCAN once the guest is taken out again, and that gain isn't counted.", "At charge +1 in cell 2, the film ends 0.11 eV lower in r²SCAN once the guest is taken out again, and that gain isn't counted."]}, "run_times": ["the guest's starting places, by geometry alone: 9 s on 4 vCPUs (Intel Xeon).", "relaxations with a learned potential, and not DFT, 8 runs (106 atoms): 3 to 16 s each on one shared H100.", "relaxations at each charge, in r²SCAN at the searches' cutoff, in our DFT code (106 atoms): 94 s on one H200.", "relaxations at each charge, in r²SCAN at the searches' cutoff, in our DFT code, 5 runs (106 atoms): 225 to 712 s each on 4 vCPUs (AMD EPYC, Intel Xeon).", "relaxations of the film with the guest taken out, in r²SCAN at the searches' cutoff, in our DFT code, 2 runs (105 atoms): 207 to 521 s each on 4 vCPUs (AMD EPYC).", "single points in r²SCAN, with the search for lower states, in our DFT code, 2 runs (105 atoms): 86 to 357 s each on 8 vCPUs (AMD EPYC 9755).", "single points in r²SCAN, then r²SCAN+rVV10, then PBEsol, with the search for lower states, in our DFT code, 5 runs (105 to 106 atoms): 120 to 283 s each on 8 vCPUs (AMD EPYC, AMD EPYC 9755).", "single points in HSE06, then DD-PBE0, with the search for lower states, in our DFT code, 4 runs (105 to 106 atoms): 14 to 28 s each on one H200.", "single points in HSE06, then DD-PBE0, with the search for lower states, in our DFT code (106 atoms): 31 s on one H100.", "the free atom in r²SCAN, in our DFT code (1 atoms): 21 s on 8 vCPUs (AMD EPYC).", "the free atom in r²SCAN+rVV10, in our DFT code (1 atoms): 31 s on 8 vCPUs (AMD EPYC).", "the free atom in PBEsol, in our DFT code (1 atoms): 10 s on 8 vCPUs (AMD EPYC).", "the free atom in HSE06, in our DFT code (1 atoms): 35 s on 8 vCPUs (AMD EPYC).", "the free atom in DD-PBE0, in our DFT code (1 atoms): 70 s on 8 vCPUs (AMD EPYC).", "the guest's own crystal, relaxed in r²SCAN, in our DFT code (1 atoms): 8 s on 8 vCPUs (AMD EPYC).", "the guest's own crystal, relaxed in r²SCAN+rVV10, in our DFT code (1 atoms): 10 s on 8 vCPUs (AMD EPYC).", "the guest's own crystal, relaxed in PBEsol, in our DFT code (1 atoms): 7 s on 8 vCPUs (AMD EPYC)."]}